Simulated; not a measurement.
{"formula": "C18H26Mo4N6O14", "space_group": "P-1", "property": "relaxed structure and formation energy", "method": {"name": "r²SCAN+rVV10", "program": "dft", "known_error": "On molecular and organic crystals with hydrogen in our tests, none with a Hubbard U, it put 14 formation energies 0.1 eV per atom below their measured enthalpies, and made volumes 5% too small, on average. Its competing phases and elements may have used one too. Put on one zero, their energies agreed within 0.13 meV per atom in nine of ten, but about one magnetic run in fifty ended in another state."}, "notes": ["The hull is built from a list of measured and predicted phases of these elements, in the same method. Most of those were relaxed by a learned potential and then loosely by DFT, which in a few left the potential's cell as it was.", "In our tests the cohesive energies of 22 transition metals missed by 0.4 eV per atom on average, and a compound carries its elements' errors in proportion.", "The formation energy leaves out zero-point energy, which matters with so much hydrogen.", "An organic compound can lie far above the hull and still keep, since its bonds change only over high barriers.", "The groups are judged by their atoms' distances, and leave out bonds to metals.", "A label such as N1 counts that element's sites, in the structure's order.", "The formation energy is relative to N₂ molecules, H₂ molecules, bcc Mo, graphite and O₂ molecules.", "Our list of phases has no other structure of this formula, so none was compared.", "The gap in r²SCAN+rVV10 is typically 20 to 30% too narrow, by our tests."], "structure": {"cell": {"a": 7.285, "b": 7.391, "c": 11.602, "alpha": 85.22, "beta": 87.48, "gamma": 90.04}, "sites": [["N", "2i", 0.1645, 0.1865, 0.2947], ["N", "2i", 0.1854, 0.2835, 0.113], ["N", "2i", 0.283, 0.3996, 0.172], ["H", "2i", 0.0114, 0.1396, 0.6858], ["H", "2i", 0.0309, 0.0459, 0.1646], ["H", "2i", 0.0775, 0.6068, 0.5947], ["H", "2i", 0.1314, 0.6249, 0.4444], ["H", "2i", 0.1895, 0.2724, 0.5179], ["H", "2i", 0.2021, 0.8542, 0.7188], ["H", "2i", 0.3299, 0.0363, 0.6501], ["H", "2i", 0.3371, 0.4009, 0.3499], ["H", "2i", 0.3278, 0.881, 0.3522], ["H", "2i", 0.3182, 0.4347, 0.6804], ["H", "2i", 0.3841, 0.7468, 0.5515], ["H", "2i", 0.407, 0.0501, 0.4371], ["H", "2i", 0.51, 0.6791, 0.2979], ["Mo", "2i", 0.1293, 0.3588, 0.9194], ["Mo", "2i", 0.374, 0.6749, 0.0486], ["C", "2i", 0.0439, 0.0542, 0.6148], ["C", "2i", 0.0728, 0.1845, 0.5039], ["C", "2i", 0.1002, 0.7034, 0.5188], ["C", "2i", 0.1162, 0.1558, 0.187], ["C", "2i", 0.122, 0.0684, 0.4027], ["C", "2i", 0.2174, 0.9425, 0.6385], ["C", "2i", 0.2615, 0.8292, 0.5364], ["C", "2i", 0.2702, 0.3391, 0.2816], ["C", "2i", 0.2939, 0.9563, 0.4271], ["O", "2i", 0.1033, 0.4677, 0.7848], ["O", "2i", 0.1182, 0.6239, 0.0134], ["O", "2i", 0.1449, 0.1361, 0.8965], ["O", "2i", 0.3532, 0.7862, 0.1714], ["O", "2i", 0.384, 0.4372, 0.9354], ["O", "2i", 0.4227, 0.8363, 0.9403], ["O", "2i", 0.4299, 0.3944, 0.6419]], "relaxed_in": "r²SCAN+rVV10", "before_relaxation": {"source": "a measured one from the Crystallography Open Database", "space_group": "P-1", "cell": {"a": 7.38, "b": 7.567, "c": 11.583, "alpha": 85.93, "beta": 86.07, "gamma": 89.87}, "sites": [["N", "2i", 0.1638, 0.1811, 0.2915], ["N", "2i", 0.1831, 0.28, 0.1103], ["N", "2i", 0.2778, 0.3959, 0.1705], ["H", "2i", 0.0106, 0.128, 0.6818], ["H", "2i", 0.0502, 0.0568, 0.164], ["H", "2i", 0.082, 0.6305, 0.588], ["H", "2i", 0.1334, 0.6397, 0.4523], ["H", "2i", 0.1709, 0.2639, 0.512], ["H", "2i", 0.1959, 0.8723, 0.708], ["H", "2i", 0.3155, 0.0298, 0.6451], ["H", "2i", 0.3167, 0.3858, 0.3409], ["H", "2i", 0.3276, 0.8881, 0.3578], ["H", "2i", 0.3411, 0.4338, 0.6628], ["H", "2i", 0.3707, 0.7663, 0.548], ["H", "2i", 0.3955, 0.0391, 0.4332], ["H", "2i", 0.4898, 0.6406, 0.3272], ["Mo", "2i", 0.1332, 0.3682, 0.9168], ["Mo", "2i", 0.37, 0.6657, 0.0507], ["C", "2i", 0.0406, 0.0563, 0.6149], ["C", "2i", 0.0697, 0.1815, 0.503], ["C", "2i", 0.1029, 0.711, 0.5183], ["C", "2i", 0.1186, 0.1535, 0.1836], ["C", "2i", 0.1215, 0.0661, 0.401], ["C", "2i", 0.2145, 0.949, 0.6363], ["C", "2i", 0.26, 0.8364, 0.5338], ["C", "2i", 0.2645, 0.3333, 0.2799], ["C", "2i", 0.2946, 0.9585, 0.4238], ["O", "2i", 0.1127, 0.4735, 0.7827], ["O", "2i", 0.1174, 0.6162, 0.0154], ["O", "2i", 0.1439, 0.1499, 0.8923], ["O", "2i", 0.3397, 0.7714, 0.1747], ["O", "2i", 0.387, 0.4403, 0.9341], ["O", "2i", 0.418, 0.8286, 0.9463], ["O", "2i", 0.4407, 0.4103, 0.6235]]}}, "values": {"formation_energy_eV_per_atom": -0.623, "energy_above_hull_meV_per_atom": 167, "cohesive_energy_eV_per_atom": 4.92, "band_gap_eV": 2.84, "gap_is_direct": true, "least_direct_gap_eV": 2.84, "density_g_per_cm3": 2.49, "volume_Å3_per_atom": 9.15, "magnetic_order": "none", "covalent_groups_of_non_metals_per_formula_unit": {"C18H22N6": 1, "H2O": 2}, "dimensions_of_bonding": 2, "is_polar": false, "nearest_neighbours_Å": {"H–O": 0.97, "H–C": 1.08, "N–C": 1.31, "Mo–O": 1.68}, "neighbours": {"N1": "3 C (1 at 1.35, 1 at 1.36 and 1 at 1.49 Å)", "N2 and N3": "1 C at 1.31 Å, 1 N at 1.36 Å (C–N–N 107 to 108°) and 1 Mo at 2.32 to 2.46 Å", "H1, H2, H3, H4, H5, H6, H7, H8, H9, H11 and H12": "1 C at 1.08 to 1.10 Å", "H10": "1 O at 0.97 Å, facing 1 O at 1.97 Å (O–H···O 166°)", "H13": "1 O at 0.97 Å, facing 1 O at 2.01 Å (O–H···O 168°)", "Mo1 and Mo2": "5 O (2 at 1.68 to 1.71, 2 at 1.94 to 1.97 and 1 at 2.28 to 2.32 Å, the nearest two 105 to 106° apart) and 1 N at 2.32 to 2.46 Å [MoO₅N octahedron, uneven bonds, angles 72 to 106°]", "C1, C2 and C7": "1 H at 1.09 to 1.10 Å and 3 C at 1.52 to 1.55 Å", "C3, C6 and C9": "2 H at 1.09 to 1.10 Å (106 to 108° apart) and 2 C at 1.52 to 1.53 Å (C–C–C 109 to 110°)", "C4 and C8": "1 H at 1.08 Å and 2 N at 1.31 to 1.36 Å (N–C–N 109 to 110°)", "C5": "1 N at 1.49 Å and 3 C (1 at 1.53 and 2 at 1.54 Å)", "O1, O3, O4 and O6": "1 Mo at 1.68 to 1.71 Å", "O2 and O5": "3 Mo (2 at 1.94 to 1.97 and 1 at 2.28 to 2.32 Å, the nearest two 138 to 140° apart)", "O7": "2 H at 0.97 Å (104° apart)"}, "shortest_distances_of_other_pairs_Å": {"Mo–Mo": 3.41}, "lowest_mixture_of_other_formulas": [{"formula": "(NH4)2MoO4", "space_group": "P2_1/c", "share_of_atoms": 0.662, "formation_energy_eV_per_atom": -1.036, "structure_is_from": "the Materials Project"}, {"formula": "C", "share_of_atoms": 0.257}, {"formula": "MoO2", "space_group": "P2_1/c", "share_of_atoms": 0.044, "formation_energy_eV_per_atom": -2.156, "structure_is_from": "the Materials Project"}, {"formula": "CH4", "space_group": "I-43m", "share_of_atoms": 0.037, "formation_energy_eV_per_atom": -0.258, "structure_is_from": "the Materials Project"}], "energy_above_that_mixture_meV_per_atom": 167}, "measured": ["Measured at 213 K: a = 7.380 Å, b = 7.567 Å, c = 11.583 Å, α = 85.93°, β = 86.07° and γ = 89.87° (Lysenko et al., Dalton transactions, 2010; COD 7702878). The relaxed volume is 3.4% smaller. In the measured cell, the relaxed fractional coordinates put every atom but H within 0.25 Å of its measured place, and every H within 0.45 Å. A measured place of H is often rough, above all where it was found with X-rays, which hardly see H and put it too near the atom that it is bonded to."], "notes_on_the_results": {"notes": ["DFT reaches this structure both by itself and after a learned potential has taken the relaxation's first steps. No distortion of lower symmetry was looked for, except any that an order of spins or orbitals brings, so the crystal may be unstable against one.", "Through its 1 N and 5 O, each Mo shares edges with 2 Mo, and corners with 2 Mo (Mo–O–Mo 138 to 140°). That count leaves out C.", "The strongest bonds, judged by their lengths, form layers and separate H₂O groups, and the shortest contact between those is H–O at 1.97 Å. Between atoms other than H it is O–O at 2.92 Å.", "No moments survive from a start with parallel spins.", "The band gap is direct, at Γ. The conduction bands are as low at the zone-boundary point k = (0, 0.5, 0.5), to within 0.01 eV. Here k is in the reciprocal axes of the conventional cell."]}, "run_times": {"relaxation_and_ground_state": ["The learned potential PET-MAD, first guess at the structure, which DFT may not use (68 atoms): 2.6 min on 4 vCPUs (AMD EPYC).", "r²SCAN+rVV10 single point, 2 runs (68 atoms, 18 k-points, spin-polarised): 26 to 31 s each on 16 vCPUs (AMD EPYC).", "r²SCAN+rVV10 relaxation, 4 runs (68 atoms): from 14 s (18 k-points, 2 steps) to 39 s (18 k-points, 11 steps) on 16 vCPUs (AMD EPYC), summing to 1.8 min.", "r²SCAN+rVV10 single point with band energies, 2 runs (68 atoms, 18 k-points): 24 s (bands at 30 k-points) and 43 s (bands at 94 k-points) on 16 vCPUs (AMD EPYC).", "Together these used 72 vCPU-minutes."]}}